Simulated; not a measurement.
{"formula": "Ca4SnTe5", "space_group": "I4/mmm", "property": "band gap", "method": {"name": "HSE06, without phonons or spin–orbit coupling, but for the values that name the coupling", "program": "dft", "known_error": "In our tests on 150 semiconductors to which it gave 1 to 4 eV, HSE06 missed the measured gap by 0.3 eV on average, and was up to about 1 eV too narrow in ionic ones."}, "notes": ["The change that spin–orbit coupling makes to the gap is from HSE06 made self-consistent with it.", "In our tests on 16 gaps under 4 eV, HSE06 with the coupling was 0.2 eV narrower than measured on average, and it can be 1 eV narrower in an ionic crystal.", "Coordinates of k are in the reciprocal axes of the conventional cell."], "values": {"band_gap_eV": 1.01, "gap_type": "direct", "valence_top_at": "zone-boundary point k = (0.5, 0, 0.5)", "conduction_bottom_at": "zone-boundary point k = (0.5, 0, 0.5)", "least_direct_gap_eV": 1.01, "band_gap_with_spin_orbit_eV": 0.87, "least_direct_gap_with_spin_orbit_eV": 0.87}, "structure": {"cell": {"a": 4.487, "c": 31.831}, "sites": [["Ca", "4e", 0, 0, 0.2003], ["Ca", "4e", 0, 0, 0.3999], ["Sn", "2a", 0, 0, 0], ["Te", "2b", 0, 0, 0.5], ["Te", "4e", 0, 0, 0.1001], ["Te", "4e", 0, 0, 0.3]], "relaxed_in": "r²SCAN+rVV10", "starting_structure": "a calculated one from the Alexandria database"}, "ground_state": {"method": "r²SCAN+rVV10", "program": "dft", "energy_above_hull_meV_per_atom": 9, "band_gap_eV": 0.84, "band_gap_with_spin_orbit_eV": 0.69, "magnetic_order": "none"}, "run_times": {"this_property": ["HSE06 single point with band energies, 2 runs (10 atoms): 19 s (25 k-points, bands at 1 k-point) and 31 s (49 k-points, bands at 6 k-points) on 16 vCPUs (AMD EPYC).", "HSE06+SOC single point with band energies (10 atoms, 25 k-points, bands at 1 k-point): 83 s on 32 vCPUs (AMD EPYC).", "Together these used 58 vCPU-minutes."]}}